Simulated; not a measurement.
{"formula": "MgHgSe2", "space_group": "R3m", "property": "Seebeck coefficient against doping and temperature", "of": {"carriers": "electrons"}, "method": {"name": "Boltzmann equation at a constant relaxation time, on HSE06's bands with spin–orbit coupling, as our own script fitted them to its levels and r²SCAN's", "program": "The DFT code and BoltzTraP2 26.3.1", "known_error": "In our tests on 16 doped crystals with gaps under 1 eV in r²SCAN, it missed 66 measured coefficients by 20 μV/K in the median, and nine in ten by under 70."}, "notes": ["BoltzTraP2 interpolated the bands from 181 k-points that symmetry leaves distinct, and misses further points near the edges by about 1 meV.", "Each mass is that of one parabolic band with as many electrons and the same conductivity or Seebeck coefficient.", "The values without an axis are for grains of all orientations side by side.", "While one sign of carrier conducts, the coefficient depends on how the relaxation time changes with energy, and not on its length. The second set of values has scattering in proportion to the density of states, which in doped crystals missed measurements by more, nearly always falling short, and sometimes had the wrong sign.", "The highest power factor is sought among the dopings of 10¹⁷ to 10²¹ per cm³ that give the coefficient the carriers' own sign, and leave the Fermi level within 0.5 eV of the gap.", "Doping only moves the Fermi level in the static crystal's bands, which is crude at 10²¹ per cm³. Phonon drag and polarons are left out, and whether the crystal can be so doped or so heated isn't calculated.", "The remaining notes are on the crystal's structure and ground state.", "Without spin–orbit coupling, a narrow gap in r²SCAN+rVV10 of a compound of Sb, Te, Hg or Tl can be too wide as well as too narrow."], "caution": "Some of these results are doubtful; see the notes after them.", "structure": {"cell": {"a": 4.284, "c": 20.745}, "sites": [["Mg", "3a", 0, 0, 0], ["Hg", "3a", 0, 0, 0.4967], ["Se", "3a", 0, 0, 0.3684], ["Se", "3a", 0, 0, 0.876]], "relaxed_in": "r²SCAN+rVV10", "starting_structure": "a calculated one from the Alexandria database"}, "values": {"net_doping_per_cm3": [1e+18, 1e+19, 1e+20, 1e+21], "seebeck_coefficient_microvolt_per_K": {"300 K": [-207, -69, null, null], "600 K": [-297, -127, null, null], "900 K": [-353, -173, null, null]}, "seebeck_coefficient_with_scattering_by_density_of_states_microvolt_per_K": {"300 K": [-157, -36, null, null], "600 K": [-239, -76, null, null], "900 K": [-290, -112, null, null]}, "seebeck_coefficient_by_axis_microvolt_per_K": {"a": {"300 K": [-207, -68, null, null], "600 K": [-296, -126, null, null], "900 K": [-353, -172, null, null]}, "c": {"300 K": [-209, -69, null, null], "600 K": [-298, -128, null, null], "900 K": [-355, -174, null, null]}}, "conductivity_over_relaxation_time_1e18_per_ohm_m_s": {"300 K": [0.26, 2.3, null, null], "600 K": [0.24, 2.1, null, null], "900 K": [0.22, 2.0, null, null]}, "conductivity_over_relaxation_time_by_axis_1e18_per_ohm_m_s": {"a": {"300 K": [0.29, 2.5, null, null], "600 K": [0.26, 2.4, null, null], "900 K": [0.24, 2.2, null, null]}, "c": {"300 K": [0.19, 1.7, null, null], "600 K": [0.18, 1.6, null, null], "900 K": [0.17, 1.5, null, null]}}, "undoped_seebeck_coefficient_microvolt_per_K": {"600 K": -614, "900 K": -422}, "undoped_seebeck_coefficient_with_scattering_by_density_of_states_microvolt_per_K": {"600 K": -838, "900 K": -555}, "undoped_seebeck_coefficient_by_axis_microvolt_per_K": {"a": {"600 K": -550, "900 K": -377}, "c": {"600 K": -838, "900 K": -571}}, "undoped_conductivity_over_relaxation_time_1e18_per_ohm_m_s": {"600 K": 0.00021, "900 K": 0.01}, "undoped_conductivity_over_relaxation_time_by_axis_1e18_per_ohm_m_s": {"a": {"600 K": 0.00024, "900 K": 0.012}, "c": {"600 K": 0.00014, "900 K": 0.007}}, "undoped_carriers_of_each_sign_per_cm3": {"600 K": 740000000000000.0, "900 K": 4.1e+16}, "fermi_level_above_the_conduction_band_bottom_eV": {"300 K": [0.02, 0.15, null, null], "600 K": [-0.04, 0.13, null, null], "900 K": [-0.12, 0.1, null, null]}, "conductivity_mass_in_electron_masses": {"300 K": [0.11, 0.12, null, null], "600 K": [0.12, 0.13, null, null], "900 K": [0.13, 0.14, null, null]}, "seebeck_mass_in_electron_masses": {"300 K": [0.1, 0.11, null, null], "600 K": [0.11, 0.11, null, null], "900 K": [0.11, 0.12, null, null]}, "highest_power_factor_over_relaxation_time_1e10_W_per_m_K2_s": {"300 K": 1.3, "600 K": 3.4, "900 K": 6.2}, "doping_at_that_power_factor_per_cm3": {"300 K": 3e+18, "600 K": 9e+18, "900 K": 2e+19}, "seebeck_coefficient_at_that_power_factor_microvolt_per_K": {"300 K": -136, "600 K": -136, "900 K": -133}, "gap_of_these_bands_eV": 1.0}, "ground_state": {"method": "r²SCAN+rVV10", "program": "dft", "energy_above_hull_meV_per_atom": 36, "magnetic_order": "none"}, "notes_on_the_results": {"notes": ["The bands are r²SCAN's, corrected by a fit to HSE06's own levels at 51 k-points. Near the edges the fit misses a point that is left out of it by about 5 meV, on average.", "The bands have a gap of 1.00 eV, against a gap of 0.58 eV in r²SCAN with spin–orbit coupling.", "Within 0.3 eV of their bottom, the conduction bands have minima at Γ (one valley).", "The undoped values hang on the gap, and the coefficient above all on the assumption that electrons and holes have the same relaxation time. At 600 and 900 K they hold only for a perfect crystal, since a real one's defects can outnumber so few carriers. At 600 K the coefficient can be tens of μV/K off, since the sums count no state over 18 kT from the Fermi level. At 300 K the gap is too wide for the sums to give them.", "A null Seebeck coefficient at one doping is where the Fermi level would lie over 0.5 eV beyond the gap, which wasn't calculated."]}, "run_times": {"this_property": ["r²SCAN single point, 2 runs (4 atoms): 5 s (108 k-points) and 9 s (392 k-points) on 4 vCPUs (AMD EPYC).", "r²SCAN single point with band energies, 4 runs (4 atoms, 242 k-points): from 7 s (bands at 12 k-points) to 20 s (bands at 150 k-points) on 4 vCPUs (AMD EPYC), summing to 45 s.", "r²SCAN+SOC single point with band energies, 7 runs (4 atoms, 196 k-points): from 20 s (bands at 10 k-points) to 33 s (bands at 42 k-points) on 4 vCPUs (AMD EPYC), summing to 3.1 min.", "Gaussian-process model of a hybrid's correction to the bands, 3 runs: 2 to 3 s each on 4 vCPUs (AMD EPYC), summing to 7 s.", "HSE06+SOC single point with band energies, 2 runs (4 atoms, 64 k-points, light settings): 75 s (bands at 18 k-points) and 86 s (bands at 23 k-points) on 16 vCPUs (AMD EPYC).", "BoltzTraP2, band interpolation and Boltzmann transport (4 atoms, 8 bands, 181 irreducible k-points): 22 s on 4 vCPUs (AMD EPYC).", "BoltzTraP2, band interpolation and search for valleys (4 atoms, 8 bands, 181 irreducible k-points): 18 s on 4 vCPUs (AMD EPYC).", "Together these used 63 vCPU-minutes."]}}